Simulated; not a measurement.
{"formula": "PdInTaO6", "space_group": "P4_2nm", "property": "lattice thermal conductivity", "of": {"temperature_K": 300}, "method": {"name": "the phonons' Boltzmann equation with three-phonon, four-phonon and isotope scattering, and wave-like tunnelling between branches, on forces from r²SCAN", "program": "The DFT code, phono3py 4.13 and FourPhonon 1.3, with our own scripts for the force constants", "known_error": "In our test of r²SCAN near 300 K on 44 crystals that are bonded in three dimensions, it lay typically 13% above single crystals' measured values and 50% above polycrystals', and one in ten was off by a factor of 2."}, "notes": ["The conductivity is a mean over directions, for the perfect lattice as it is at 0 K, whether or not that survives to this temperature.", "The force constants were fitted to the forces in 78 randomly displaced supercells, with Born charges found by perturbation theory with r²SCAN.", "The strongest bonds set the cubic forces' share, which says little of a loosely held atom.", "The carriers' medians are weighted by the heat that each mode carries, and that of the free path needn't be the product of the other two. These medians follow whichever modes still carry the heat, so more scattering can raise them.", "Branches are counted from the lowest at each wavevector.", "The phonons' mesh has 405 wavevectors, and a listed mode's share of the heat is that of all its equivalent wavevectors together. The modes nearest Γ also stand for the longer waves that the mesh misses, so their shares, and those of the lowest frequencies, depend on the mesh.", "Tunnelling between branches is in the conductivity, and is left out of the shares of the heat and of the medians.", "The crystal is taken as perfectly ordered, and any mixing of its elements on one kind of site, as in a solid solution, would usually lower the conductivity, and greatly if their masses differ widely.", "Wavevectors q are in the reciprocal axes of the conventional cell.", "The values leave out spin–orbit coupling.", "The remaining notes are on the crystal's structure and ground state.", "The gap of an oxide of Zn, Cd, In or tetravalent Sn in r²SCAN is often half the real one."], "values": {"conductivity_W_per_m_K": 16, "conductivity_by_axis_W_per_m_K": {"a": 16, "b": 16, "c": 17}, "isotopically_pure_conductivity_W_per_m_K": 16, "conductivity_in_100_nm_grains_W_per_m_K": 8.3, "conductivity_by_axis_within_one_100_nm_grain_W_per_m_K": {"a": 8.7, "b": 8.7, "c": 7.5}, "frequency_below_which_heat_is_carried_in_100_nm_grains_cm-1": {"50%": 91, "90%": 210}, "percent_of_heat_by_the_lowest_three_branches_in_100_nm_grains": 52, "lattice_thermal_diffusivity_mm2_per_s": 6.1, "isochoric_heat_capacity_MJ_per_m3_K": 2.65, "heat_carriers": {"median_free_path_nm": 90, "median_speed_km_per_s": 3.2, "median_lifetime_ps": 25, "percent_of_heat_capacity_that_carries_half_the_heat": 0.78}, "frequency_below_which_heat_is_carried_cm-1": {"50%": 68, "90%": 163}, "percent_of_heat_by_frequency_cm-1": {"0 to 25": 6, "25 to 50": 22, "50 to 75": 30, "75 to 100": 16, "100 to 125": 10, "125 to 150": 5, "150 to 175": 2, "175 to 200": 3, "200 to 225": 2, "over 225": 4}, "percent_of_heat_by_branch": {"1": 31, "2": 19, "3": 20, "4": 6, "5": 7, "6": 1, "7 to 54": 16}, "modes_that_carry_the_most_heat": [{"branch": 1, "at": "q = (1/9, 0, 0)", "equivalent_wavevectors": 4, "frequency_cm-1": 26, "speed_km_per_s": 3.3, "lifetime_ps": 240, "percent_of_heat": 6.1}, {"branch": 3, "at": "q = (1/9, 0, 1/5)", "equivalent_wavevectors": 8, "frequency_cm-1": 68, "speed_km_per_s": 6.4, "lifetime_ps": 35, "percent_of_heat": 5.5}, {"branch": 3, "at": "q = (0, 0, 1/5)", "equivalent_wavevectors": 2, "frequency_cm-1": 51, "speed_km_per_s": 7.2, "lifetime_ps": 93, "percent_of_heat": 4.9}, {"branch": 3, "at": "q = (1/9, 0, 0)", "equivalent_wavevectors": 4, "frequency_cm-1": 45, "speed_km_per_s": 5.6, "lifetime_ps": 42, "percent_of_heat": 3.1}, {"branch": 1, "at": "q = (1/9, 0, 1/5)", "equivalent_wavevectors": 8, "frequency_cm-1": 34, "speed_km_per_s": 3.1, "lifetime_ps": 81, "percent_of_heat": 3.1}, {"branch": 2, "at": "q = (0, 0, 1/5)", "equivalent_wavevectors": 2, "frequency_cm-1": 23, "speed_km_per_s": 3.2, "lifetime_ps": 230, "percent_of_heat": 2.4}, {"branch": 1, "at": "q = (0, 0, 1/5)", "equivalent_wavevectors": 2, "frequency_cm-1": 23, "speed_km_per_s": 3.2, "lifetime_ps": 230, "percent_of_heat": 2.4}, {"branch": 2, "at": "q = (1/9, 1/9, 0)", "equivalent_wavevectors": 4, "frequency_cm-1": 37, "speed_km_per_s": 3.1, "lifetime_ps": 120, "percent_of_heat": 2.3}], "heat_capacity_weighted_anharmonic_linewidth_percent_of_frequency": 1.1, "cubic_forces_at_classical_thermal_displacements_percent_of_harmonic": 14, "four_phonon_percent_of_heat_carrying_phonons_scattering": 4, "tunnelling_percent_of_conductivity": 2}, "structure": {"cell": {"a": 4.725, "c": 9.458}, "sites": [["Pd", "2a", 0, 0, 0], ["In", "2a", 0, 0, 0.3325], ["Ta", "2a", 0, 0, 0.6628], ["O", "4c", 0.182, 0.182, 0.8305], ["O", "4c", 0.2001, 0.2001, 0.1575], ["O", "4c", 0.2031, 0.2031, 0.5123]], "relaxed_in": "r²SCAN", "starting_structure": "a calculated one from the Alexandria database"}, "ground_state": {"method": "r²SCAN", "program": "dft", "energy_above_hull_meV_per_atom": 87, "magnetic_order": "none"}, "notes_on_the_results": {"notes": ["The conductivity would be 4% higher without four-phonon scattering, and unchanged in the relaxation-time approximation.", "Our own correction for the longest sound waves, which phono3py's mesh samples poorly, gives 15% of the conductivity.", "The grains' walls are taken to scatter every phonon. The conductivity in grains includes 0.37 W/(m K) of tunnelling, which was calculated again with the walls' scattering added to the modes' widths. The values by axis within one grain include tunnelling.", "By the fitted force constants, the lowest optical mode at Γ is 77 cm⁻¹, moving the atoms mostly perpendicular to c, with 59% of its kinetic energy on Ta and 34% on In; and the lowest mode of the waves that double the cell, at Z, is 52 cm⁻¹, moving the atoms mostly perpendicular to c, with 39% of its kinetic energy on Ta, 32% on In, 15% on Pd and 14% on O. A mode can be low because its atoms are heavy, so these shares needn't show which atom is held most loosely.", "A separate calculation of its harmonic spectrum, by frozen waves, found no imaginary mode at its own wavevectors."]}, "run_times": {"this_property": ["Drawing of randomly displaced supercells: 2 s on 4 vCPUs (Intel Xeon).", "r²SCAN single point, 82 runs: from 7 s (54 atoms, 12 k-points) to 94 s (90 atoms, 3×3×3 k-mesh) on 16 vCPUs, summing to 25 min.", "r²SCAN DFPT permittivity and Born charges with their ground state (18 atoms, 100 k-points, further k-points of its own for the field's response): 58 s on 16 vCPUs (Intel Xeon).", "phono3py and FourPhonon, phonon Boltzmann transport with three-phonon scattering and randomly sampled four-phonon processes, after a fit of force constants to given forces (18 atoms, 405 three-phonon q-points): 2.8 min on 16 vCPUs (AMD EPYC).", "Together these used 7.7 vCPU-hours."]}}